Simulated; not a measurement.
{"property": "the formation energy and dipole of a step, from a vicinal face", "crystal": "bcc W", "terrace": "(110)", "step": "the step along [1-11]", "vicinal_face": "(4 3 -1)", "PBEsol_sizes_ang": {"terraces' width": 9.02, "step's period": 2.73, "step's height": 2.23}, "series": ["The step along [1-11] on W(110), by the terraces' width", "The step along [1-11] between (110) terraces, on the (4 3 -1) faces of bcc crystals, by the crystal"], "method": "Plane-wave PAW DFT in VASP 6.6.1, in r²SCAN+rVV10, PBEsol, RPBE and LDA, with the dataset W_sv (made for PBE), a cutoff of 400 eV and 0.3 eV of first-order Methfessel–Paxton smearing, from which the energies are extrapolated to none. In rVV10, b is 11.95. PBEsol relaxed the atoms, keeping their symmetry, until no force passed 0.009 eV/Å, with rough real-space projectors and 27 k-points in the whole zone. Each method's energy is a single point on that structure, stretched to the method's own bulk lattice, on 147 k-points in PBEsol and as dense a mesh in the others. Each slab's energy includes a small correction for the truncation of its Ewald sum. The runs have no spin. There is no spin–orbit, zero-point or thermal term. No reconstruction was tried, though some real faces and edges have one.", "definitions": "A vicinal face is a regular staircase of terraces and steps, each one layer high. The step's energy is the face's energy less that of its terraces, for each period or length of step, so it includes the steps' interaction at this spacing. The terraces' part is read from a straight line through the energies of relaxed flat slabs of 4 to 12 layers, whose single points have 1505 k-points, at as many W atoms for the area projected on the terrace. That fit, and the mean that gives the terrace's work function, weight the thicker slabs more. The dipole is the fall in the work function from the flat terrace's, times the face's area for each period of step and the vacuum's permittivity, and is positive with its positive end outward. Each slab was cut from the bulk crystal with a centre of inversion, so that its two faces are alike, and no atom is held. Lengths are in Å, and atoms are listed from the outermost in. Neighbours are those within 3.28 Å as cut. An atom's move and the mean change in its distances to them are from the slab as cut. Its d centre is the mean energy of its filled d states, relative to the Fermi level.", "known_errors": "This method missed our check against 13 measured step energies, some of which are free energies at high temperature. r²SCAN+rVV10's median error was 17% (PBEsol 11%, LDA 14%, RPBE 41%), within our mark of 20%, but only 61% of clearly different pairs came in the right order, where we asked for 80%. Its eight values on Cu, Ag, Pt and Pb were all within 20%, and two on TiN(100) within 31%. On Nb(110) it was five times the measured value, whose surface probably held oxygen. Its dipoles were 28% under the measured one on Cu(111), and 76% under on Pt(111). In PBEsol tests, steps' energies on Cu(111), Cu(100), Ru(0001), Mo(110) and Ir(111) stayed within ±1.5% in slabs 16 to 24 Å thick. Al's were up to 17% higher at 18 Å than at 24 Å with a denser k-mesh and wider smearing, and their dipoles were up to 3.5 times as large, or of the other sign. From 24 to 36 Å, four of Al's then stayed within ±3%, though their dipoles still moved by 10 to 28%. One on Ir(110) varied by ±9% from 18 to 30 Å, one on Pb(100) by ±10% from 18 to 24 Å, and one on Pb(111) by ±13% from 18 to 36 Å. On wide terraces of Cu and Ag, a k-mesh 1.7 times as dense each way moved them by 1 to 3%. Relaxing in each method moved those on Cu, Ru, Mo and TiN(100) by at most 0.5%. None of 13 steps found a lower structure when shaken in a cell twice as long.", "step_energy_meV_per_period": {"r²SCAN+rVV10": 583, "PBEsol": 549, "RPBE": 482, "LDA": 548}, "step_energy_meV_per_ang": {"r²SCAN+rVV10": 212.3, "PBEsol": 200.8, "RPBE": 174.0, "LDA": 201.6}, "agreement": "The methods agree on its sign, and their range is 19% of their mean.", "changes_in_PBEsol's_energy_per_period_in_numerical_checks": {"a slab about 13 Å thick in place of 18": "+22 meV (4%)", "a k-mesh about 1.25 times as coarse each way": "+7 meV (1%)", "the two flat slabs of the nearest thicknesses in place of the line through all": "-2 meV (0%)"}, "trial_with_spin": "In r²SCAN+rVV10, on the relaxation's k-mesh and begun with 1 μB on each transition-metal atom, the thinner slab kept no moment over 0.05 μB.", "vicinal_face's_surface_energy_J_per_m2": {"r²SCAN+rVV10": 4.117, "PBEsol": 3.816, "RPBE": 3.306, "LDA": 3.874}, "vicinal_face's_work_function_eV": {"r²SCAN+rVV10": 4.67, "PBEsol": 4.64, "RPBE": 4.4, "LDA": 4.82}, "step_dipole_debye_per_period": {"r²SCAN+rVV10": 0.2, "PBEsol": 0.176, "RPBE": 0.177, "LDA": 0.163}, "change_in_PBEsol's_dipole_on_the_thinner_slab": "+0.000 debye (0%)", "in_PBEsol": {"missing_neighbours_per_period_beyond_the_terraces'": 2.0, "estimate_from_the_terrace's_energy_and_square_roots_of_neighbour_counts_meV_per_period": 873, "fall_in_the_step's_energy_by_relaxation_meV_per_period": 206, "slab": {"face": "(4 3 -1)", "atoms": {"W": 28}, "thickness_in_the_terrace's_layers": 8.0, "cell_ang": [[2.734, 0.0, 0.0], [-0.911, 9.292, 0.0], [0.0, 0.0, 28.7]], "upper_face's_atoms_that_lack_neighbours": ["W at 1.43 5.82 22.52; 8 neighbours; moved by +0.06 -0.08 -0.19; bonds -2.7%; d centre -2.25 eV", "W at 0.51 3.38 21.99; 10 neighbours; moved by +0.06 -0.01 -0.10; bonds -1.6%; d centre -2.50 eV", "W at 2.28 0.91 21.40; 10 neighbours; moved by +0.00 +0.01 -0.07; bonds -1.2%; d centre -2.44 eV", "W at 0.45 7.71 20.90; 12 neighbours; moved by -0.01 +0.02 +0.05; bonds -0.2%; d centre -2.65 eV"]}}, "terrace's_surface_energy_J_per_m2": {"r²SCAN+rVV10": 3.865, "PBEsol": 3.574, "RPBE": 3.1, "LDA": 3.631}, "terrace's_work_function_eV": {"r²SCAN+rVV10": 4.97, "PBEsol": 4.9, "RPBE": 4.66, "LDA": 5.06}, "bulk_lattices_ang": {"r²SCAN+rVV10": {"a": 3.168}, "PBEsol": {"a": 3.156}, "RPBE": {"a": 3.198}, "LDA": {"a": 3.142}}, "run_times": ["r²SCAN+rVV10 fit of a bulk lattice, in VASP (1 atoms): 93 s on 16 vCPUs (AMD EPYC).", "PBEsol fit of a bulk lattice, in VASP (1 atoms): 35 s on 16 vCPUs (AMD EPYC).", "RPBE fit of a bulk lattice, in VASP (1 atoms): 32 s on 16 vCPUs (AMD EPYC).", "LDA fit of a bulk lattice, in VASP (1 atoms): 31 s on 16 vCPUs (AMD EPYC).", "PBEsol relaxation of a slab, in VASP, 11 runs (4 to 28 atoms): 113 to 1,343 s each on 16 vCPUs (AMD EPYC, Intel Xeon).", "r²SCAN+rVV10 single point of a slab, in VASP, 11 runs (4 to 28 atoms): 323 to 3,447 s each on 16 vCPUs (AMD EPYC, Intel Xeon).", "PBEsol single point of a slab, in VASP, 12 runs (4 to 28 atoms): 134 to 1,878 s each on 16 vCPUs (AMD EPYC, Intel Xeon).", "RPBE single point of a slab, in VASP, 10 runs (4 to 28 atoms): 177 to 2,451 s each on 16 vCPUs (AMD EPYC, Intel Xeon).", "LDA single point of a slab, in VASP, 10 runs (4 to 28 atoms): 132 to 2,040 s each on 16 vCPUs (AMD EPYC)."]}